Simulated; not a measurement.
{"formula": "C7H10N2O6", "space_group": "C2/c", "property": "relaxed structure and formation energy", "method": {"name": "r²SCAN+rVV10", "program": "dft", "known_error": "On molecular and organic crystals with hydrogen in our tests, none with a Hubbard U, it put 14 formation energies 0.1 eV per atom below their measured enthalpies, and made volumes 5% too small, on average. Its competing phases and elements may have used any of our builds. Put on one zero, their energies agreed within 0.13 meV per atom in nine of ten, but about one magnetic run in fifty ended in another state."}, "notes": ["The hull is built from a list of measured and predicted phases of these elements, in the same method. Most of those were relaxed by a learned potential and then loosely by DFT, which in a few left the potential's cell as it was.", "The formation energy leaves out zero-point energy, which matters with so much hydrogen, and in our tests those of compounds rich in N–H bonds lay 0.06 to 0.19 eV per atom below their measured enthalpies.", "The cohesive energy is relative to free atoms, and not to free molecules.", "An organic compound can lie far above the hull and still keep, since its bonds change only over high barriers.", "The groups are judged by their atoms' distances, and leave out bonds to metals.", "A label such as C1 counts that element's sites, in the structure's order.", "The formation energy is relative to graphite, H₂ molecules, O₂ molecules and N₂ molecules.", "Our list of phases has no other structure of this formula, so none was compared.", "In a crystal of molecules, the gap in r²SCAN+rVV10 was typically 35 to 45% narrower than by G₀W₀ in our tests."], "values": {"formation_energy_eV_per_atom": -0.633, "energy_above_hull_meV_per_atom": 139, "cohesive_energy_eV_per_atom": 4.79, "band_gap_eV": 5.13, "gap_is_direct": false, "least_direct_gap_eV": 5.18, "density_g_per_cm3": 1.79, "volume_Å3_per_atom": 8.09, "magnetic_order": "none", "covalent_groups_of_non_metals_per_formula_unit": {"C7H10N2O6": 1}, "dimensions_of_bonding": 0, "is_polar": false, "nearest_neighbours_Å": {"H–N": 1.02, "H–O": 1.02, "C–H": 1.09, "C–O": 1.22}, "neighbours": {"C1": "2 H at 1.09 Å (108° apart) and 2 C at 1.51 Å (C–C–C 111°)", "C2": "1 O at 1.25 Å, 1 N at 1.33 Å (O–C–N 121°) and 1 C at 1.51 Å", "C3": "2 O at 1.22 and 1.31 Å (125° apart) and 1 C at 1.50 Å", "C4": "2 H at 1.09 Å (107° apart), 1 N at 1.44 Å and 1 C at 1.50 Å (N–C–C 111°)", "H1": "1 O at 1.02 Å, facing 1 O at 1.58 Å (O–H···O 172°)", "H2, H4 and H5": "1 C at 1.09 Å", "H3": "1 N at 1.02 Å, facing 1 O at 1.92 Å (N–H···O 162°)", "O1": "1 H at 1.02 Å and 1 C at 1.31 Å", "O2 and O3": "1 C at 1.22 to 1.25 Å", "N": "1 H at 1.02 Å and 2 C at 1.33 and 1.44 Å (C–N–C 121°)"}, "lowest_mixture_of_other_formulas": [{"formula": "NH4HCO3", "space_group": "Pccn", "share_of_atoms": 0.8, "formation_energy_eV_per_atom": -0.965, "structure_is_from": "the Materials Project"}, {"formula": "C", "share_of_atoms": 0.2}], "energy_above_that_mixture_meV_per_atom": 139}, "structure": {"cell": {"a": 14.577, "b": 4.711, "c": 12.981, "beta": 114.82}, "sites": [["C", "4e", 0, 0.0741, 0.25], ["C", "8f", 0.0884, 0.1071, 0.7587], ["C", "8f", 0.1451, 0.3865, 0.0335], ["C", "8f", 0.2336, 0.2875, 0.1384], ["H", "8f", 0.0091, 0.2745, 0.9345], ["H", "8f", 0.0208, 0.2108, 0.3245], ["H", "8f", 0.1823, 0.1005, 0.4029], ["H", "8f", 0.2137, 0.3088, 0.2103], ["H", "8f", 0.2452, 0.0614, 0.1283], ["O", "8f", 0.0651, 0.2296, 0.0119], ["O", "8f", 0.0803, 0.2957, 0.6881], ["O", "8f", 0.1498, 0.4145, 0.4757], ["N", "8f", 0.1771, -0.0512, 0.3449]], "relaxed_in": "r²SCAN+rVV10", "before_relaxation": {"source": "a measured one from the Crystallography Open Database", "space_group": "C2/c", "cell": {"a": 14.463, "b": 4.816, "c": 14.291, "beta": 116.92}, "sites": [["C", "4e", 0, 0.1335, 0.25], ["C", "8f", 0.0896, 0.0452, 0.7595], ["C", "8f", 0.1482, 0.374, 0.0259], ["C", "8f", 0.2279, 0.339, 0.1372], ["H", "8f", 0.017, 0.238, 0.934], ["H", "8f", 0.017, 0.254, 0.3083], ["H", "8f", 0.18, 0.114, 0.3876], ["H", "8f", 0.198, 0.396, 0.1816], ["H", "8f", 0.246, 0.145, 0.1466], ["O", "8f", 0.0667, 0.2176, 0.0036], ["O", "8f", 0.08, 0.2248, 0.6931], ["O", "8f", 0.1585, 0.472, 0.4638], ["N", "8f", 0.1806, 0.0021, 0.3425]]}}, "measured": ["Measured at 180 K: a = 14.463 Å, b = 4.816 Å, c = 14.291 Å and β = 116.92° (Konidaris et al., CrystEngComm, 2011; COD 7206559). The relaxed volume is 8.8% smaller. In the measured cell, the relaxed fractional coordinates put the farthest atom 0.56 Å from its measured place."], "notes_on_the_results": {"notes": ["DFT reaches this structure both by itself and after a learned potential has taken the relaxation's first steps. No distortion of lower symmetry was looked for, except any that an order of spins or orbitals brings, so the crystal may be unstable against one.", "Its volume ends 9% smaller and its cell's c ends 9% shorter than in the measured structure from which it began. The calculation leaves out thermal and zero-point expansion.", "The strongest bonds, judged by their lengths, form separate C₇H₁₀O₆N₂ groups, and the shortest contact between those is H–O at 1.58 Å. Between atoms other than H it is O–O at 2.59 Å.", "No moments survive from a start with parallel spins.", "The band gap is indirect, from Γ to a point near k = (1, 0.22, 0). The least direct gap lies at Γ. Here k is in the reciprocal axes of the conventional cell."]}, "run_times": {"relaxation_and_ground_state": ["The learned potential PET-MAD, first guess at the structure, which DFT may not use (50 atoms): 19 s on 4 vCPUs (AMD EPYC).", "r²SCAN+rVV10 single point, 2 runs (50 atoms, 25 k-points, spin-polarised): 5 to 17 s each on 16 vCPUs.", "r²SCAN+rVV10 relaxation, 5 runs (50 atoms): from 9 s (25 k-points, 12 steps) to 22 s (25 k-points, 16 steps) on 16 vCPUs, summing to 83 s.", "r²SCAN+rVV10 single point with band energies, 2 runs (50 atoms, 25 k-points): 4 s (bands at 14 k-points) and 7 s (bands at 64 k-points) on 16 vCPUs (AMD EPYC).", "Together these used 32 vCPU-minutes."]}}